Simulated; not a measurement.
{"formula": "OsBr2F2", "space_group": "Cmmm", "property": "orbital make-up of the electronic states", "method": {"name": "r²SCAN+rVV10, with Löwdin's projections of the states", "program": "our DFT code", "known_error": "In our tests on 61 crystals, our DFT code and VASP agreed within 0.05 eV on a centre and 1 point on a share nine times in ten, but another choice of orbitals often changes a share by 10 to 60% of itself, and typically moves a centre by 0.1 eV, or by 0.3 for an early metal's d and 0.7 for a metal's p."}, "notes": ["Our DFT code projects the states on free atoms' orbitals, made orthogonal by Löwdin's method, and our own script averages over energy, so counts and shares are approximate.", "A shell's centre is the mean energy of the middle 80% of its filled states, over all its element's atoms, and its marks are the means around their 10% and 90% points. Its count includes its share of the bonds, so a formally empty shell has one too.", "What a shell has below the lowest energy that is counted, as in the 2s bands of N, O and F, is left out, so its count can be short.", "Energies are from the valence-band top, and states are counted down to −12 eV. A shell may have gaps between its marks, so its centre is a mean and needn't be a level. Weight in a distant band can pull a mark far out, and the centre too.", "The shares of the highest filled and the lowest empty state are means over any states that are degenerate with them. Those within 0.3 eV can differ, since a flatter band nearby can outweigh that state.", "The rest of the states lies in shells that aren't named, such as most elements' outer s, or in no orbital, as between the atoms. Most metals' empty p shells aren't projected on, so their neighbours' counts and shares take in part of that weight.", "These states are calculated without spin–orbit coupling, which would split Br 4p and Os 5d.", "The remaining notes are on the crystal's structure and ground state.", "Without a U, the gap in r²SCAN+rVV10 of a compound with moments on an open d shell can be several times too narrow.", "The magnetic orders were compared without spin–orbit coupling, which is strong on Os, and can change which is lowest.", "r²SCAN+rVV10 can choose the wrong magnetic order, or give one to a crystal that really has none."], "caution": "The crystal's structure or ground state is in some doubt; see the notes after the results.", "values": {"filled_shells": {"Os 5d": {"electrons_per_atom": 6.0, "centre_eV": -3.05, "lower_mark_eV": -6.2, "upper_mark_eV": -0.3}, "Br 4p": {"electrons_per_atom": 5.1, "centre_eV": -3.21, "lower_mark_eV": -5.6, "upper_mark_eV": -1.3}, "F 2p": {"electrons_per_atom": 5.5, "centre_eV": -4.55, "lower_mark_eV": -6.5, "upper_mark_eV": -2.1}}, "shares_within_0.3_eV_of_the_valence_band_top_percent": {"Os 5d": 58, "Br 4p": 28, "F 2p": 13, "the rest": 1}, "shares_within_0.3_eV_of_the_conduction_band_bottom_percent": {"Os 5d": 73, "F 2p": 17, "Br 4p": 8, "the rest": 1}, "shares_of_the_highest_filled_state_percent": {"Br 4p": 43, "Os 5d": 42, "F 2p": 15}, "shares_of_the_lowest_empty_state_percent": {"Os 5d": 76, "F 2p": 19, "Br 4p": 4, "the rest": 1}}, "structure": {"cell": {"a": 7.464, "b": 7.078, "c": 3.713}, "sites": [["Os", "2a", 0, 0, 0], ["Br", "4j", 0, 0.2361, 0.5], ["F", "4g", 0.2537, 0, 0]], "relaxed_in": "r²SCAN+rVV10", "starting_structure": "a calculated one, made by putting other elements into a structure from the Materials Project or the Crystallography Open Database and relaxing it with the learned potential PET-OMat"}, "ground_state": {"method": "r²SCAN+rVV10", "program": "our DFT code", "energy_above_hull_meV_per_atom": 0, "magnetic_order": "antiferromagnetic"}, "notes_on_the_results": {"notes": ["The remaining notes are on the crystal's structure and ground state.", "By the formula's charges, its Os has four 5d electrons, and in an octahedron spin–orbit coupling usually leaves such an ion with no moment (J = 0). So the real crystal may well have no moments on Os, and no order of them. In our tests K₂OsBr₆ and Ba₂YIrO₆ kept their moments even with the coupling, though both are really non-magnetic (Warzanowski et al., doi:10.1103/PhysRevB.108.125120, 2023; and Hammerath et al., arXiv:1707.06027, 2017)."]}, "run_times": {"this_property": ["Our DFT code, r²SCAN+rVV10 single point with density of states (10 atoms, 100 k-points, 968-point k-mesh for the density of states, spin-polarised): 34 s on 16 vCPUs (Intel Xeon)."]}}